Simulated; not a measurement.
{"formula": "Rb2CoBr4", "space_group": "Pnma", "property": "band gap", "method": {"name": "HSE06, without phonons or spin–orbit coupling", "program": "dft", "known_error": "In our tests on 44 magnetic insulators of 3d metals, HSE06 missed the measured gap, mostly an edge of absorption, by 0.7 eV on average, and was usually too wide."}, "notes": ["Whether the gap is direct is judged in the zone of the magnetic cell, which is twice as large as the crystal's primitive cell and folds its bands.", "Excitations within a partly filled d shell can absorb light far below this gap.", "The remaining notes are on the crystal's structure and ground state.", "r²SCAN+U+rVV10 can choose the wrong magnetic order, or give one to a crystal that really has none."], "structure": {"cell": {"a": 9.687, "b": 7.48, "c": 13.16}, "sites": [["Rb", "4c", 0.0201, 0.25, 0.1704], ["Rb", "4c", 0.3766, 0.25, 0.9149], ["Co", "4c", 0.2744, 0.25, 0.5753], ["Br", "4c", 0.0217, 0.25, 0.9076], ["Br", "4c", 0.184, 0.25, 0.4046], ["Br", "8d", 0.1751, 0.508, 0.6544]], "relaxed_in": "r²SCAN+U+rVV10 (U = 2.3 eV on Co)", "starting_structure": "a calculated one from the Materials Project"}, "values": {"band_gap_eV": 4.19, "gap_type": "direct", "least_direct_gap_eV": 4.19, "sizes_of_the_largest_moments_within_atomic_spheres_μB": {"Co": 2.59}}, "ground_state": {"method": "r²SCAN+U+rVV10", "program": "dft", "energy_above_hull_meV_per_atom": 0, "band_gap_eV": 3.25, "magnetic_order": "antiferromagnetic"}, "run_times": {"this_property": ["HSE06 single point with band energies (56 atoms, 2 k-points, bands at 2 k-points, spin-polarised): 1.8 min on 32 vCPUs (AMD EPYC)."]}}